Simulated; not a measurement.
{"title": "First ligand exchange, on α-cristobalite SiO₂(101) with 4.9 single silanols per nm²: SiMe₃(OMe) binds at O–H and loses OMe as MeOH", "sort": "first ligand exchange", "process": "Steps of this sort occur in an inhibitor's adsorption for area-selective deposition. These molecules and this surface are one of many combinations that were calculated for comparison, and need not be a working process.", "equation": "O–H* + SiMe₃(OMe) → O–SiMe₃* + MeOH", "notation": "A star marks what is bound to the surface. Me is methyl and OMe is methoxo.", "surface": "α-cristobalite SiO₂(101) with 4.9 single silanols per nm²", "molecules": ["SiMe₃(OMe), methoxytrimethylsilane", "MeOH, methanol"], "series": [{"series": "on several surfaces: SiMe₃(OMe) binds at X–H and loses OMe as MeOH", "what_changes": "the surface", "here": "α-cristobalite SiO₂(101) with 4.9 single silanols per nm²"}, {"series": "on α-cristobalite SiO₂(101) with 4.9 single silanols per nm²: SiMe₃L binds at O–H and loses L as HL", "what_changes": "the ligand L", "here": "OMe"}, {"series": "on α-cristobalite SiO₂(101) with 4.9 single silanols per nm²: a precursor of Si binds at O–H and loses OMe as MeOH", "what_changes": "the rest of the precursor", "here": "SiMe₃(OMe)"}, {"series": "on α-cristobalite SiO₂(101) with 4.9 single silanols per nm²: SiMe₃(OMe) binds at O–H and loses L as HL", "what_changes": "which ligand L reacts", "here": "OMe"}, {"series": "on α-cristobalite SiO₂(101) with 4.9 single silanols per nm²: SiMe₃(OMe) binds at O–H and loses OMe as MeOH, with or without a helper, whose own adsorption counts in energies from the gas", "what_changes": "the helping molecule", "here": "none"}], "method": {"slab": "The slab was cut from the bulk crystal, with two sheets of tetrahedra. Its lowest layers are held at the bulk's places, and their cut bonds are capped with H. Its top was annealed with the learned potential PET-MAD-S 1.6, and r²SCAN+rVV10 then chose among several forms. The cell has r²SCAN+rVV10's own lattice constants. For this record DFT relaxed all but the 40 held atoms of the slab's 112 (Si₃₂H₁₆O₆₄), in a periodic cell of 12.86 by 12.86 Å at 99° (1.63 nm²) that is 25 Å high.", "dft": "Plane-wave PAW DFT in our DFT code, with a cutoff of 540 eV (around which the plane waves fade out), the Γ point alone, Gaussian smearing of 0.01 eV and a dipole correction. Each gas is one molecule in a box, at the same cutoff. Structures were converged on r²SCAN+rVV10's own forces, to 0.03 eV/Å unless a doubt says otherwise, by our optimiser, in which a learned potential only chooses the next point. Each energy is then a single point with a search for lower electronic states, magnetic ones included. The values in HSE06-D3(BJ), rev-vdW-DF2, RPBE and ωB97M-V are such single points on r²SCAN+rVV10's structures, and not those methods' own minima or saddles. RPBE has no dispersion term, so can put a state that dispersion binds, as it does a large adsorbed molecule, far too high.", "search": "Paths were searched with the potential PET-MAD (PET-MAD-S 1.6, learned from r²SCAN without spin), with D3(BJ) added. From 4 choices of reacting atoms it relaxed 224 poses with the bonds half made, tried to climb from 32 of them to saddles, and drove the bonds from 20 other starts, and found 46 paths, repeats included. The choices were of these sorts: at an OH bonded to one Si, with that group's own hydrogen; at an OH bonded to one Si, whose proton is passed on by an OH bonded to one Si. A second learned potential made 191 further searches for saddles and relaxed 200 poses of the adsorbed gas. The path that is given began as the second potential's proposal. 9 of the lowest paths were then tried in DFT. The record gives one that runs downhill from the gas if there is one, and otherwise the lowest, preferring those without side reactions. Each saddle has a negative curvature in DFT, and was followed down on both sides. A lower path, or another reaction altogether, may exist. Any barrier between the gas and the path's start wasn't searched for in DFT.", "clusters": "A value “on a cluster” is the slab's in ωB97M-V, plus the named method's less ωB97M-V's on C4H16O2Si2, which is cut from each structure around the reacting atoms, with H on its 3 cut bonds. A gas is its own cluster. Those runs are our DFT code's, all-electron and scalar-relativistic, with the functionals in x2c-TZVPPall with added diffuse functions, and with no counterpoise correction. CCSD(T) is on restricted Hartree–Fock orbitals, with a frozen core and frozen natural orbitals, in x2c-TZVPPall, and MP2 adds the step to x2c-QZVPPall with diffuse functions, without extrapolating. Whatever the cluster leaves out, such as most of a molecule's binding by dispersion, stays the hybrid's. As a test of the cut, the change from r²SCAN+rVV10 to ωB97M-V in the barrier differs by 0.01 eV between cluster and slab, or 1% of that value.", "zero_point_terms": "They are harmonic, from the vibrations of 9 atoms at and around the reacting bonds, with all the others held. Each is for r²SCAN+rVV10's own states, and needn't suit a method whose value is between others. None is given for a value whose free molecule isn't wholly among those atoms.", "warnings": "The optimiser's points go through the program's interface for dynamics, which can warn of a trajectory's energy whenever the search jumps to an unrelated structure. A real change of electronic state at a given structure shows against its single point, and is then listed as a doubt."}, "known_errors": ["This sort of step missed our check against measurements. Against 4 measured apparent activation energies, of silanes with silica's OH and of water with Al–CH₃, with zero-point terms added, r²SCAN+rVV10 was off by 0.27 eV on average (31% of their mean size), and too low in 2. On the same structures the error was 0.26 eV (30%) in HSE06-D3(BJ), 0.28 eV (33%) in rev-vdW-DF2, 0.48 eV (56%) in RPBE. Of 5 differences over 0.3 eV between those cases, r²SCAN+rVV10 had the right sign in 3, and was off by 0.45 eV (55%) on average. One reference was measured in supercritical CO₂, and one is our slope through two measured rates. No barrier of a metal precursor, or on a nitride, was checked. As a rough test of energies, one molecule's ligand exchanges in r²SCAN+rVV10 released this share of a whole cycle's measured heat, which includes the film's condensation: 72% for Al₂O₃.", "In 97 random steps of this kind, searched with one potential, a second search with twice the tries found a path more than 0.1 eV lower, or one with no barrier, in 16, where barriers averaged 0.9 eV. Three slower ones hadn't ended, and neither search can find a mechanism that wasn't among its routes.", "On our structures, mostly of non-metals, VASP's single points repeated 133 of r²SCAN+rVV10's barriers to 0.008 eV on average (1% of their mean size), and 159 reaction energies to 0.012 eV (1%). A finer k-mesh moved such values by under 0.01 eV on average (under 1%), and by 0.17 eV at most.", "Energies are electronic ones, extrapolated to no smearing, with no zero-point, thermal or entropy terms and no spin–orbit coupling. They hold for this slab and coverage, and the slab's size wasn't varied for this case."], "reacting_bonds": {"site_and_mechanism": "at an OH bonded to one Si, with that group's own hydrogen", "bonds_to_form": ["H102–O127", "Si113–O98"], "bonds_to_break": ["O98–H102", "Si113–O127"]}, "outcome": "One saddle was found on the path.", "values": [{"quantity": "barrier", "definition": "The energy of the saddle less that of the adsorbed complex. The path itself starts 0.09 eV above the latter, and no barrier between those two was calculated.", "eV": {"r²SCAN+rVV10": 1.3, "CCSD(T) on a cluster": 1.33, "HSE06-D3(BJ)": 1.38, "rev-vdW-DF2": 1.3, "RPBE": 1.57, "ωB97M-V": 1.28}, "agreement": "The slab's 4 methods with dispersion span 0.10 eV, or 8% of r²SCAN+rVV10's value.", "zero_point_term_to_add_eV": {"r²SCAN+rVV10": -0.03}}, {"quantity": "saddle's energy from the gas", "definition": "The energy of the saddle less that of the reactants apart. It's negative where the saddle lies below the gas's level.", "eV": {"r²SCAN+rVV10": 0.47, "CCSD(T) on a cluster": 0.49, "HSE06-D3(BJ)": 0.49, "rev-vdW-DF2": 0.52, "RPBE": 1.54, "ωB97M-V": 0.45}, "agreement": "The slab's 4 methods with dispersion agree on the sign, and span 0.07 eV, or 15% of r²SCAN+rVV10's value. RPBE, without dispersion, has the same sign as r²SCAN+rVV10."}, {"quantity": "reverse barrier", "definition": "The energy of the saddle less that of the path's end.", "eV": {"r²SCAN+rVV10": 1.74, "CCSD(T) on a cluster": 1.77, "HSE06-D3(BJ)": 1.83, "rev-vdW-DF2": 1.69, "RPBE": 1.81, "ωB97M-V": 1.72}, "agreement": "The slab's 4 methods with dispersion span 0.14 eV, or 8% of r²SCAN+rVV10's value.", "zero_point_term_to_add_eV": {"r²SCAN+rVV10": -0.05}}, {"quantity": "adsorption energy", "definition": "The energy of the adsorbed complex less that of the reactants apart. It's negative where the gas binds, before it reacts. Only places near the reacting sites were searched.", "eV": {"r²SCAN+rVV10": -0.83, "CCSD(T) on a cluster": -0.84, "HSE06-D3(BJ)": -0.9, "rev-vdW-DF2": -0.79, "RPBE": -0.03, "ωB97M-V": -0.84}, "agreement": "The slab's 4 methods with dispersion agree on the sign, and span 0.11 eV, or 13% of r²SCAN+rVV10's value."}, {"quantity": "reaction energy", "definition": "The energy of the products apart less that of the reactants apart. It's negative where the step releases energy. The surface after was relaxed from this path's end, and may not be in its lowest form.", "eV": {"r²SCAN+rVV10": -0.44, "CCSD(T) on a cluster": -0.49, "HSE06-D3(BJ)": -0.57, "rev-vdW-DF2": -0.4, "RPBE": -0.04, "ωB97M-V": -0.48}, "agreement": "The slab's 4 methods with dispersion agree on the sign, and span 0.17 eV, or 39% of r²SCAN+rVV10's value. RPBE, without dispersion, has the same sign as r²SCAN+rVV10."}, {"quantity": "reaction energy before anything leaves", "definition": "The energy of the path's end less that of the reactants apart.", "eV": {"r²SCAN+rVV10": -1.27, "CCSD(T) on a cluster": -1.28, "HSE06-D3(BJ)": -1.34, "rev-vdW-DF2": -1.17, "RPBE": -0.27, "ωB97M-V": -1.27}, "agreement": "The slab's 4 methods with dispersion agree on the sign, and span 0.17 eV, or 13% of r²SCAN+rVV10's value. RPBE, without dispersion, has the same sign as r²SCAN+rVV10."}, {"quantity": "desorption energy of what leaves", "definition": "The energy of the products apart less that of the path's end. It includes the surface's relaxation afterwards, and no barrier to it was searched for.", "eV": {"r²SCAN+rVV10": 0.83, "CCSD(T) on a cluster": 0.79, "HSE06-D3(BJ)": 0.77, "rev-vdW-DF2": 0.77, "RPBE": 0.23, "ωB97M-V": 0.79}, "agreement": "The slab's 4 methods with dispersion agree on the sign, and span 0.06 eV, or 7% of r²SCAN+rVV10's value. RPBE, without dispersion, has the same sign as r²SCAN+rVV10."}], "notes": ["A separate search over sites and conformers found no product of this equation alone that lies more than 0.05 eV below this path's.", "No rate is given, since the barrier or the vibrations that were calculated don't support one."], "states": {"about": "All of these are r²SCAN+rVV10's, unless a key names another method. An atom's number is its place in the cell, and a bonded neighbour is any atom within about 1.3 times the sum of the covalent radii, which at a saddle can be a mere contact. Energies count from the surface before the step, with any arriving gas far away. An imaginary wavenumber is from DFT's curvature along a direction that the optimiser's model gave, so its size is a lower limit. Stiff vibrations are the harmonic ones above 1300 cm⁻¹, of the atoms around the reacting bonds alone. A slab's gap and edges are those of the whole thin slab at its k-points, surface states and underside included, so they aren't the material's own. Where a molecule has no bound empty level, its LUMO is a state of its box. The dipole is the whole cell's, and is positive where its positive end is on top.", "in_order": [{"state": "the surface before the step", "is": "a minimum", "lengths_Å": {"O98–H102": 0.97}, "stiff_vibrations_per_cm": [3729], "bonded_neighbours_Å": {"O98": "H102 0.97, Si74 1.63", "H102": "O98 0.97"}, "bader_charges_e": {"O98": -1.46, "H102": 0.62}, "gap_eV": {"r²SCAN+rVV10": 6.72, "HSE06-D3(BJ)": 7.77}, "band_edges_from_the_vacuum_eV": {"r²SCAN+rVV10": {"highest_filled": -8.31, "lowest_empty": -1.59}, "HSE06-D3(BJ)": {"highest_filled": -9.17, "lowest_empty": -1.4}}, "dipole_e_Å": -0.08}, {"state": "the arriving gas", "is": "a molecule of SiC₄H₁₂O", "lengths_Å": {"Si113–O127": 1.65}, "bonded_neighbours_Å": {"Si113": "O127 1.65, C114 1.86, C118 1.87, C122 1.87", "O127": "C126 1.41, Si113 1.65"}, "bader_charges_e": {"Si113": 3.05, "O127": -1.42}, "homo_lumo_gap_eV": {"r²SCAN+rVV10": 6.26, "HSE06-D3(BJ)": 6.7}}, {"state": "the adsorbed complex", "is": "a minimum off the path, the lowest that was found with the gas whole, which may lie at another site", "energy_eV": -0.83, "lengths_Å": {"Si113–O127": 1.68, "O127–H102": 1.6, "Si113–H102": 2.8}, "stiff_vibrations_per_cm": [3106], "bonded_neighbours_Å": {"H102": "O98 1.00", "Si113": "O127 1.68, C118 1.86, C114 1.86, C122 1.86", "O127": "C126 1.43, Si113 1.68"}, "bader_charges_e": {"H102": 0.66, "Si113": 3.04, "O127": -1.41, "sum over the atoms from the gas": 0.05}, "gap_eV": {"r²SCAN+rVV10": 5.81, "HSE06-D3(BJ)": 6.71}, "dipole_e_Å": 0.28}, {"state": "the path's start", "is": "a minimum", "energy_eV": -0.75, "lengths_Å": {"H102–O127": 1.63, "Si113–O98": 3.64, "O98–H102": 0.99, "Si113–O127": 1.68}}, {"state": "the saddle", "is": "a saddle", "energy_eV": 0.47, "lengths_Å": {"H102–O127": 1.0, "Si113–O98": 2.15, "O98–H102": 1.68, "Si113–O127": 1.83}, "angles_deg": {"O98–H102–O127": 117, "Si113–O127–H102": 101, "H102–O98–Si113": 71, "O127–Si113–O98": 70}, "imaginary_wavenumber_per_cm": 163, "stiff_vibrations_per_cm": [1321, 3222], "bonded_neighbours_Å": {"O98": "Si74 1.59, Si113 2.15", "H102": "O127 1.00", "Si113": "O127 1.83, O98 2.15, C114 1.86, C122 1.87, C118 1.90", "O127": "H102 1.00, C126 1.45, Si113 1.83"}, "bader_charges_e": {"O98": -1.61, "H102": 0.67, "Si113": 3.02, "O127": -1.32}, "gap_eV": {"r²SCAN+rVV10": 5.55, "HSE06-D3(BJ)": 6.32}, "dipole_e_Å": 0.5}, {"state": "the path's end", "is": "a minimum", "energy_eV": -1.27, "lengths_Å": {"H102–O127": 0.97, "Si113–O98": 1.67, "O98–H102": 2.79, "Si113–O127": 3.59}, "stiff_vibrations_per_cm": [1396, 3660], "bonded_neighbours_Å": {"O98": "Si74 1.61, Si113 1.67", "H102": "O127 0.97", "Si113": "O98 1.67, C122 1.86, C118 1.86, C114 1.86", "O127": "H102 0.97, C126 1.43"}, "bader_charges_e": {"O98": -1.69, "H102": 0.61, "Si113": 3.05, "O127": -1.16}, "gap_eV": {"r²SCAN+rVV10": 5.86, "HSE06-D3(BJ)": 6.78}, "dipole_e_Å": 0.14}, {"state": "the surface after the step", "is": "a minimum", "lengths_Å": {"Si113–O98": 1.67}, "bonded_neighbours_Å": {"O98": "Si74 1.61, Si113 1.67", "Si113": "O98 1.67, C118 1.86, C114 1.86, C122 1.86"}, "bader_charges_e": {"O98": -1.69, "Si113": 3.05}, "gap_eV": {"r²SCAN+rVV10": 6.02, "HSE06-D3(BJ)": 6.88}, "band_edges_from_the_vacuum_eV": {"r²SCAN+rVV10": {"highest_filled": -7.38, "lowest_empty": -1.36}, "HSE06-D3(BJ)": {"highest_filled": -8.05, "lowest_empty": -1.17}}, "dipole_e_Å": 0.11}, {"state": "the leaving gas", "is": "a molecule of CH₄O", "lengths_Å": {"H102–O127": 0.96}, "stiff_vibrations_per_cm": [1360, 3831], "bonded_neighbours_Å": {"H102": "O127 0.96", "O127": "H102 0.96, C126 1.42"}, "bader_charges_e": {"H102": 0.56, "O127": -1.11}, "homo_lumo_gap_eV": {"r²SCAN+rVV10": 6.43, "HSE06-D3(BJ)": 7.07}}]}, "structures": {"about": "Positions in Å of the reacting groups and the atoms that hold them, with the vacuum along +z. The slab is periodic in its plane, so two bonded atoms may be printed a cell apart. The minima and saddles are r²SCAN+rVV10's.", "the path's start": "Si74 1.17 10.65 12.36; O98 1.30 11.47 13.74; H102 1.15 11.03 14.62; Si113 -0.67 10.06 16.46; C114 -0.89 8.58 15.37; H115 -1.90 8.19 15.46; H116 -0.19 7.78 15.64; H117 -0.73 8.82 14.32; C118 -0.84 9.65 18.26; H119 -0.69 10.52 18.90; H120 -1.84 9.26 18.47; H121 -0.12 8.89 18.56; C122 -1.83 11.44 15.98; H123 -2.87 11.11 16.02; H124 -1.64 11.77 14.95; H125 -1.73 12.31 16.63; C126 1.54 11.58 16.95; O127 0.91 10.57 16.16; H128 0.92 12.48 17.01; H129 2.48 11.84 16.46; H130 1.74 11.21 17.95", "the saddle": "Si74 1.16 10.69 12.45; O98 1.25 11.44 13.85; H102 2.57 11.75 14.83; Si113 0.72 11.02 15.89; C114 0.53 9.23 15.41; H115 0.13 8.64 16.24; H116 1.49 8.81 15.12; H117 -0.14 9.12 14.55; C118 0.78 10.94 17.79; H119 0.81 11.92 18.28; H120 -0.13 10.45 18.13; H121 1.62 10.34 18.16; C122 -0.69 12.22 15.64; H123 -1.44 12.07 16.42; H124 -1.14 12.09 14.66; H125 -0.32 13.25 15.73; C126 3.08 12.68 16.60; O127 2.45 11.64 15.81; H128 2.57 13.62 16.44; H129 4.11 12.73 16.28; H130 3.01 12.37 17.64", "the path's end": "Si74 1.17 10.60 12.42; O98 1.23 11.17 13.91; H102 3.29 12.75 14.95; Si113 0.79 10.66 15.44; C114 -0.31 9.16 15.29; H115 -0.61 8.82 16.29; H116 0.21 8.33 14.80; H117 -1.22 9.37 14.73; C118 2.35 10.20 16.35; H119 2.99 11.07 16.52; H120 2.11 9.77 17.32; H121 2.91 9.45 15.79; C122 -0.13 12.06 16.25; H123 -0.48 11.77 17.24; H124 -1.00 12.34 15.66; H125 0.51 12.94 16.36; C126 4.01 14.46 15.55; O127 2.93 13.53 15.40; H128 3.61 15.32 16.09; H129 4.39 14.80 14.58; H130 4.82 14.02 16.13"}, "run_times": ["search for the step's paths with the learned potential PET-MAD and D3(BJ) (130 atoms): 4,898 s on 16 vCPUs (AMD EPYC).", "first guesses at the step's saddles with the learned potential PET-MAD and D3(BJ) (130 atoms): 287 s on 16 vCPUs (Intel Xeon).", "searches for saddles and their ends with a learned potential, and not DFT, 3 runs (130 atoms): 48 to 371 s each on one shared H100.", "turning groups about their bonds, with no energies: 2 s on 4 vCPUs (AMD EPYC).", "relaxations with a learned potential, and not DFT, 2 runs (124 to 130 atoms): 34 to 37 s each on one shared H100.", "checks of the proposed structures with the learned potential PET-MAD and D3(BJ), 2 runs (130 atoms): 63 to 284 s each on 8 vCPUs (Intel Xeon).", "r²SCAN+rVV10 relaxation in our DFT code, with the learned potential PET-MAD choosing the steps, 10 runs (112 to 130 atoms): 32 to 102 s each on 16 vCPUs (AMD EPYC, Intel Xeon).", "r²SCAN+rVV10 single point in our DFT code, with a search for lower electronic states, 13 runs (112 to 130 atoms): 43 to 130 s each on 16 vCPUs (AMD EPYC, Intel Xeon).", "r²SCAN+rVV10 relaxation of a molecule in our DFT code, with the learned potential PET-MAD choosing the steps, 3 runs (6 to 18 atoms): 35 to 40 s each on 8 vCPUs (AMD EPYC).", "r²SCAN+rVV10 single point of a molecule in our DFT code, with a search for lower electronic states, 3 runs (6 to 18 atoms): 20 to 50 s each on 8 vCPUs (AMD EPYC).", "r²SCAN+rVV10 search for saddles and their ends in our DFT code, with the learned potential PET-MAD choosing the steps (130 atoms): 1,491 s on 16 vCPUs (AMD EPYC).", "search for the lowest product with the learned potential PET-MAD and D3(BJ) (130 atoms): 580 s on 16 vCPUs (AMD EPYC).", "rev-vdW-DF2 single point of a molecule in our DFT code, with a search for lower electronic states, 2 runs (6 to 18 atoms): 18 to 39 s each on 8 vCPUs (AMD EPYC).", "RPBE single point of a molecule in our DFT code, with a search for lower electronic states, 2 runs (6 to 18 atoms): 10 to 22 s each on 8 vCPUs (AMD EPYC).", "HSE06-D3(BJ) single point of a molecule in our DFT code, with a search for lower electronic states, 2 runs (6 to 18 atoms): 18 to 59 s each on 8 vCPUs (AMD EPYC).", "ωB97M-V single point of a molecule in our DFT code, with a search for lower electronic states, 2 runs (6 to 18 atoms): 59 to 114 s each on 8 vCPUs (AMD EPYC).", "rev-vdW-DF2 single point in our DFT code, with a search for lower electronic states (112 atoms): 30 s on 16 vCPUs (AMD EPYC).", "RPBE single point in our DFT code, with a search for lower electronic states (112 atoms): 18 s on 16 vCPUs (AMD EPYC).", "HSE06-D3(BJ) single point in our DFT code, with a search for lower electronic states (112 atoms): 16 s on one H200.", "ωB97M-V single point in our DFT code, with a search for lower electronic states (112 atoms): 26 s on one H200.", "rev-vdW-DF2 single points on 4 structures in our DFT code, with a search for lower electronic states (130 atoms): 181 s on 16 vCPUs (AMD EPYC).", "RPBE single points on 4 structures in our DFT code, with a search for lower electronic states (130 atoms): 143 s on 16 vCPUs (AMD EPYC).", "HSE06-D3(BJ) single points on 4 structures in our DFT code, with a search for lower electronic states (130 atoms): 56 s on one H200.", "ωB97M-V single points on 4 structures in our DFT code, with a search for lower electronic states (130 atoms): 121 s on one H100.", "r²SCAN+rVV10 force constants by finite differences in our DFT code, 5 runs (112 to 130 atoms): 118 to 856 s each on 16 vCPUs (AMD EPYC, Intel Xeon).", "r²SCAN+rVV10 force constants by finite differences in our DFT code, 2 runs (6 to 18 atoms): 72 to 220 s each on 8 vCPUs (AMD EPYC).", "single points of a molecule or a capped cluster in HSE06-D3(BJ), ωB97M-V, r²SCAN+rVV10, in a triple-zeta basis, in our DFT code, 7 runs (6 to 24 atoms): 4 to 31 s each on 8 vCPUs (AMD EPYC, Intel Xeon).", "CCSD(T) of a molecule or a capped cluster in a triple-zeta basis, with MP2 in a quadruple-zeta one, in our DFT code, 2 runs (6 atoms): 4 to 9 s each on 8 vCPUs (AMD EPYC).", "CCSD(T) of a molecule or a capped cluster in a triple-zeta basis, with MP2 in a quadruple-zeta one, in our DFT code, 5 runs (18 to 24 atoms): 55 to 209 s each on 16 vCPUs (AMD EPYC)."]}